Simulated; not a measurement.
{"formula": "CuCrHfSe4", "space_group": "Imma", "property": "relaxed structure and formation energy", "method": {"name": "r²SCAN", "program": "dft", "known_error": "On compounds other than oxides and halides in our tests, it missed measured formation enthalpies by 0.06 eV per atom and volumes by 1.6% on average. Its competing phases and elements may have used any of our builds. Put on one zero, their energies agreed within 0.13 meV per atom in nine of ten, but about one magnetic run in fifty ended in another state."}, "notes": ["A learned potential took the relaxation's first steps, and DFT finished it. No distortion of lower symmetry was looked for, except any that an order of spins or orbitals brings, so the crystal may be unstable against one.", "The values with spin–orbit coupling rest on a further run, with no atom moved and the spins started along c. All the others leave it out.", "The hull is built from a list of measured and predicted phases of these elements, in the same method. Most of those were relaxed by a learned potential and then loosely by DFT, which in a few left the potential's cell as it was.", "In our tests the cohesive energies of 22 transition metals missed by 0.4 eV per atom on average, and a compound carries its elements' errors in proportion.", "A label such as Se1 counts that element's sites, in the structure's order.", "Our list of phases has no other structure of this formula, so none was compared.", "The relaxed crystal is itself among the listed phases, one from the Materials Project.", "Its gap is called direct or indirect in the zone of the magnetic cell, which is twice as large as the crystal's primitive cell and folds its bands.", "Its band edges weren't searched for again with spin–orbit coupling, so its gap with that may be too wide. Its two gaps alone don't show whether spin–orbit coupling has inverted the bands.", "r²SCAN can choose the wrong magnetic order, or give one to a crystal that really has none."], "caution": "Some of these results are doubtful; see the notes after them.", "structure": {"cell": {"a": 7.539, "b": 7.582, "c": 10.635}, "sites": [["Cu", "4e", 0, 0.25, 0.6201], ["Cr", "4a", 0, 0, 0], ["Hf", "4c", 0.25, 0.25, 0.25], ["Se", "8h", 0, 0.0024, 0.2427], ["Se", "8i", 0.2314, 0.25, 0.0003]], "relaxed_in": "r²SCAN", "before_relaxation": {"source": "a calculated one from the Materials Project", "space_group": "Imma", "cell": {"a": 7.53, "b": 7.648, "c": 10.71}, "sites": [["Cu", "4e", 0, 0.25, 0.623], ["Cr", "4a", 0, 0, 0], ["Hf", "4c", 0.25, 0.25, 0.25], ["Se", "8h", 0, 0.0019, 0.241], ["Se", "8i", 0.2312, 0.25, 0.0004]]}}, "values": {"formation_energy_eV_per_atom": -1.016, "energy_above_hull_meV_per_atom": 5, "cohesive_energy_eV_per_atom": 4.42, "band_gap_eV": 0.26, "gap_is_direct": true, "least_direct_gap_eV": 0.26, "density_g_per_cm3": 6.66, "volume_Å3_per_atom": 21.71, "magnetic_order": "antiferromagnetic", "kind_of_order_is_decided_in_this_method": true, "net_moment_μB_per_formula_unit": 0.0, "formation_energy_with_spin_orbit_eV_per_atom": -1.014, "band_gap_with_spin_orbit_eV": 0.17, "dimensions_of_bonding": 3, "is_polar": false, "nearest_neighbours_Å": {"Cu–Se": 2.4, "Cr–Se": 2.58, "Hf–Se": 2.66}, "neighbours": {"Cu": "4 Se (2 at 2.40 and 2 at 2.41 Å) [CuSe₄ tetrahedron, angles 105 to 115°]", "Cr": "6 Se at 2.58 Å [CrSe₆ octahedron, angles 85 to 95°]", "Hf": "6 Se at 2.66 Å [HfSe₆ octahedron, angles 86 to 94°]", "Se1": "1 Cu at 2.41 Å, 1 Cr at 2.58 Å and 2 Hf at 2.66 Å", "Se2": "1 Cu at 2.40 Å, 2 Cr at 2.58 Å and 1 Hf at 2.66 Å"}, "shortest_distances_of_other_pairs_Å": {"Hf–Hf": 3.77, "Cr–Hf": 3.77, "Cr–Cr": 3.79}, "lowest_mixture_of_other_formulas": [{"formula": "CuCr2Se4", "space_group": "Fd-3m", "share_of_atoms": 0.5, "formation_energy_eV_per_atom": -0.709, "structure_is_from": "the Materials Project"}, {"formula": "HfSe2", "space_group": "P-3m1", "share_of_atoms": 0.429, "formation_energy_eV_per_atom": -1.554, "structure_is_from": "the Materials Project"}, {"formula": "Cu", "share_of_atoms": 0.071}], "energy_above_that_mixture_meV_per_atom": 5}, "notes_on_the_results": {"notes": ["Through its 4 Se, Cu shares corners with 6 Cr and 6 Hf. Through its 6 Se, Cr shares edges with 2 Cr and 4 Hf, and corners with 6 Cu. Through its 6 Se, Hf shares edges with 4 Cr and 2 Hf, and corners with 6 Cu.", "The formation energy is relative to fcc Cu, antiferromagnetic bcc Cr, hcp Hf and trigonal Se.", "Calculated moments can open a gap as narrow as this crystal's in one that is really a metal, as r²SCAN's do in TaSe₂, though a real gap may also be wider."]}, "run_times": {"relaxation_and_ground_state": ["The learned potential PET-OMat, first guess at the structure, which DFT may not use (14 atoms): 12 s on 4 vCPUs (AMD EPYC).", "r²SCAN single point, 2 runs (14 atoms, spin-polarised): 20 s (3×3×3 k-mesh) and 55 s (300 k-points) on 4 vCPUs.", "r²SCAN single point (28 atoms, 150 k-points, spin-polarised): 4 s on one H100 GPU.", "r²SCAN relaxation (14 atoms, 5×5×5 k-mesh, spin-polarised, 5 steps): 66 s on 4 vCPUs (Intel Xeon 6975P-C).", "r²SCAN single point (14 atoms, 144 k-points, light settings): 24 s on 4 vCPUs (AMD EPYC).", "r²SCAN single point, 8 runs (spin-polarised, light settings): from 14 s (14 atoms, 144 k-points) to 47 s (28 atoms, 72 k-points) on 16 vCPUs (AMD EPYC), summing to 4.0 min.", "r²SCAN single point with band energies, 2 runs (28 atoms, 150 k-points, spin-polarised): 56 s (bands at 4 k-points) and 94 s (bands at 72 k-points) on 16 vCPUs (AMD EPYC).", "r²SCAN single point with band energies (28 atoms, 150 k-points, bands at 4 k-points, spin-polarised): 4 s on one H100 GPU.", "r²SCAN single point with band energies (28 atoms, 24 k-points, bands at 10 k-points, spin-polarised): 2.4 min on 4 vCPUs (Intel Xeon Platinum 8488C).", "r²SCAN+SOC single point with band energies (28 atoms, 24 k-points, bands at 10 k-points): 11 min on 16 vCPUs (Intel Xeon).", "Together these used 4.9 vCPU-hours and 9 s of an H100."]}}